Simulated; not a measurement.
{"formula": "Zn5Ga7", "space_group": "C2/m", "property": "Bader charges", "method": {"name": "r²SCAN, with Bader's analysis of the density", "program": "our DFT code", "known_error": "In our tests on over 100 crystals, our DFT code's and VASP's mean charges of an element differed by 0.01 e in the median, and by about 0.3 e at most, in perchlorates, where our DFT code's match a calculation with all the electrons."}, "notes": ["Sites are numbered by element in the order of the structure's list, and are given only where an element's atoms differ by 0.05 e or more.", "A Bader charge is not an oxidation state: in a salt it's usually smaller, and in an alloy it also counts how the atoms share the space.", "Our own script averages the atoms' charges, and gives any maximum of the density on a bond between two like atoms of a non-metal or metalloid to those atoms.", "Electrons between the atoms, as in an electride, count as an atom's unless the density has a maximum there."], "caution": "The crystal's structure or ground state is in some doubt; see the notes after the results.", "values": {"mean_charges_e": {"Zn": 0.02, "Ga": -0.01}, "charges_of_unlike_sites_e": {"Ga1": 0.08, "Ga2": 0.02, "Ga3": -0.05, "Ga4": -0.05}, "mean_basin_volumes_Å3": {"Zn": 15.4, "Ga": 18.6}}, "structure": {"cell": {"a": 12.637, "b": 2.669, "c": 12.277, "beta": 90.62}, "sites": [["Zn", "2a", 0, 0, 0], ["Zn", "4i", 0.0718, 0, 0.6802], ["Zn", "4i", 0.3156, 0, 0.9198], ["Ga", "2d", 0, 0.5, 0.5], ["Ga", "4i", 0.1206, 0, 0.2559], ["Ga", "4i", 0.2634, 0, 0.4063], ["Ga", "4i", 0.3706, 0, 0.1376]], "relaxed_in": "r²SCAN", "starting_structure": "a calculated one from the Alexandria database"}, "ground_state": {"method": "r²SCAN", "program": "our DFT code", "energy_above_hull_meV_per_atom": 100, "magnetic_order": "none"}, "notes_on_the_results": {"notes": ["The remaining notes are on the crystal's structure and ground state.", "The crystal's relaxation moved far from the starting structure."]}, "run_times": {"this_property": ["Our DFT code, r²SCAN single point with Bader charges (12 atoms, 432 k-points): 18 s on 16 vCPUs (Intel Xeon)."]}}